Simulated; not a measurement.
{"formula": "Al2GeO5", "space_group": "P-1", "property": "point defect", "of": {"defect": "Ge vacancy", "site": ["Ge", "2i", 0.2059, 0.7015, 0.066]}, "method": {"name": "r²SCAN supercell at one k-point, searched from several starting structures in PBEsol, corrected for its size, and set against HSE06's band edges", "program": "VASP 6.6.1, with our DFT code for the band edges and the permittivity, and pydefect 0.10.1 for the correction"}, "notes": ["Each charge's spin was chosen at a k-point that splits degenerate levels, and in PBEsol unless another came close there, so a higher one may be the true one. Only the nearest neighbours are listed, so longer bonds may be left out.", "The remaining notes are on the crystal's structure and ground state.", "The gap in r²SCAN is typically 20 to 30% too narrow, by our tests."], "caution": "Some of these results are doubtful; see the notes after them.", "structure": {"cell": {"a": 5.641, "b": 7.262, "c": 8.03, "alpha": 73.91, "beta": 89.86, "gamma": 78.86}, "sites": [["Al", "2i", 0.0446, 0.3177, 0.2971], ["Al", "2i", 0.1409, 0.9025, 0.3898], ["Al", "2i", 0.3392, 0.1078, 0.0885], ["Al", "2i", 0.4484, 0.7083, 0.6974], ["Ge", "2i", 0.2059, 0.7015, 0.066], ["Ge", "2i", 0.309, 0.2944, 0.6679], ["O", "2i", 0.048, 0.2918, 0.0597], ["O", "2i", 0.0583, 0.2833, 0.5475], ["O", "2i", 0.1367, 0.8826, 0.631], ["O", "2i", 0.1639, 0.8989, 0.159], ["O", "2i", 0.2519, 0.5117, 0.7326], ["O", "2i", 0.258, 0.4882, 0.2438], ["O", "2i", 0.3215, 0.1185, 0.3183], ["O", "2i", 0.3732, 0.1029, 0.8625], ["O", "2i", 0.4425, 0.7256, 0.4607], ["O", "2i", 0.4465, 0.7171, 0.9284]], "relaxed_in": "r²SCAN", "starting_structure": "a guess, made by putting other elements into another crystal's structure, and relaxing or resizing it with learned potentials"}, "values": {"stable_charges": null, "transition_levels": null, "formation_energy_with_fermi_level_at_valence_band_top_eV": null, "formation_energy_with_fermi_level_in_mid_gap_eV": null}, "ground_state": {"method": "r²SCAN", "program": "our DFT code", "energy_above_hull_meV_per_atom": 0, "magnetic_order": "none"}, "notes_on_the_results": {"notes": ["Charges from +4 to −4 were calculated, in a supercell of 96 atoms whose images lie 9.8 Å apart. There, at one mean-value k-point, away from Γ, VASP relaxed 82 defect structures with PBEsol, and then, with r²SCAN, the best at each charge that the defect held. A relaxation stops, often at its first step in the second functional, once it is predicted to gain under 4 meV more in the first or 8 meV in the second, and that gain is counted. One that runs out of steps may have up to 50 meV left. The size correction (after Kumagai and Oba) uses a static permittivity of 8.0 to 9.1 by axis. Of two sites it is on the one that is lowest at a charge of −4, by 0.00 eV in PBEsol. Its other charges were started only there, and on another site its levels may differ.", "The band edges are HSE06's, by our DFT code, 6.0 eV apart. Aligned by the mean electrostatic potential, HSE06's valence-band top lies 0.91 eV below r²SCAN's, and its conduction-band bottom 0.26 eV above r²SCAN's, whose gap is 4.87 eV with the supercell's settings. Unless it is said below, a deep level stays put while those edges move, so its depth changes by that edge's shift.", "The defect's levels aren't settled, since at a charge of −3 a run didn't finish or didn't settle.", "The study goes on without counting those runs of the defect, so none of the numbers below is settled. As the Fermi level rises through the gap, the defect's charge goes from +3 to +2, then +1, then 0, then −3, then −4. (+3/+2) lies 0.33 eV above the valence-band top and 5.71 eV below the conduction-band bottom. (+2/+1) lies 1.94 eV above the valence-band top and 4.10 eV below the conduction-band bottom. (+1/0) lies 2.27 eV above the valence-band top and 3.77 eV below the conduction-band bottom. (0/−3) isn't settled: it comes out 2.88 eV above the valence-band top and 3.16 eV below the conduction-band bottom, but would move towards the trapped hole's level by as much as that one is too deep, divided by its change of charge. The crossing (0/−4) doesn't depend on that, and lies 3.29 eV above the valence-band top. (−3/−4) lies 4.53 eV above the valence-band top and 1.51 eV below the conduction-band bottom: its hole traps itself on a single O (one with 2 Al neighbours). That comes from the closed shell's own orbital, counted from the band edge, which avoids the self-interaction that spreads such a carrier. This level moves with that edge, so HSE06's shift is no part of its depth.", "At a charge of −4, one Ge atom nearby moves 1.8 Å, to lie between two empty sites, and then has 6 O at 1.88 to 2.03 Å. At a charge of 0, with two unpaired electrons and 68% of the atoms' spin on two O, one O atom nearby moves 1.8 Å, into the empty site, and then has 1 O at 1.37 Å. At a charge of +1, with one unpaired electron and 77% of the atoms' spin on two O, one O atom nearby moves 1.9 Å, into the empty site, and then has 2 O at 1.43 to 1.46 Å. At a charge of +2, one O atom nearby moves 1.6 Å, into the empty site, and then has 2 O at 1.42 to 1.45 Å, while one other O atom moves 1.5 Å towards the site, and 4 atoms have between them formed 3 O–O bonds of 1.42 to 1.45 Å. At a charge of +3, with one unpaired electron and 82% of the atoms' spin on two O, one O atom nearby moves 1.6 Å, into the empty site, and then has 2 O at 1.36 to 1.53 Å, while one other O atom moves 1.5 Å towards the site, and 4 atoms have between them formed 3 O–O bonds of 1.29 to 1.53 Å. At a charge of −3 the defect has the trapped hole. 88% of its orbital is on one O. The O's 2 bonds to Al, of 1.74 Å, lengthen by 0.13 Å.", "Formation energy, not settled: 6.96 eV with the Fermi level in mid-gap (2.84 eV at the valence-band top and −3.60 eV at the conduction-band bottom), under the conditions of growth that favour the defect most, with a chemical potential, counted from the element at 0 K, of −3.35 eV for Ge, in equilibrium with O₂ gas at 1000 K and 1 bar and solid Al₂O₃ from the Materials Project. Under the conditions that favour it least, it costs 3.35 eV more. Where the energy is below zero, the defect would form until it had moved the Fermi level.", "At a charge of −1 the defect can capture a hole from the valence-band top, which frees 3.19 eV. Its luminescence isn't settled, since its levels aren't, so these numbers are only for information. The atoms then rearrange, by 15.0 amu^½ Å in mass-weighted distance, and give 2.17 eV to phonons, so the emission peaks at 1.01 eV. Of that relaxation, 0.31 eV is the correction for the cell's size, mostly for the ions' polarisation beyond it. The motion and its forces are only those within the cell. An atom moves by 1.5 Å or more, so that distance is too long if a like site lies nearer. By the forces that set off that motion, the phonons' mean energy is 17 meV, and so the Huang–Rhys factor is 127. That makes the band 0.45 eV wide at half its height in the cold, and 0.80 eV at 300 K. The two states' parabolas cross 0.12 eV up, which is the classical barrier to capture without light. Any error in HSE06's gap passes into these energies. This capture is at the level (0/−1), 3.19 eV above the valence-band top and 2.85 eV below the conduction-band bottom. That isn't among the levels above, since the state at a charge of −1 misses being stable by 0.31 eV where it comes nearest. In that state, with three unpaired electrons and 83% of the atoms' spin on three O, one Ge atom nearby moves 1.5 Å, to lie between two empty sites, and then has 5 O at 1.83 to 1.90 Å.", "At a charge of 0 at least one starting structure didn't settle, or rearranged the whole cell, and is left out. At a charge of −2 or above, the vacancy's holes can bond the anions around it in many ways. So further starting structures brought those anions together, or moved one towards the empty site. The most promising new structures, if any, were also relaxed in r²SCAN, and count where it finds them clearly lower. A still lower one isn't ruled out."], "on_the_method": {"known_error": "This sort of defect wasn't checked systematically, but donors' levels deeper than 0.1 eV were 0.4 eV from measured ones on average, and anion vacancies' 0.6 eV; formation energies were 0.5 eV off for Schottky and Frenkel pairs, nearly all in halides, and a like calculation of neutral oxygen vacancies was 0.8 eV off."}}, "run_times": {"this_property": ["Our DFT code, r²SCAN single point (32 atoms, 36 k-points): 13 s on 16 vCPUs (Intel Xeon).", "Our DFT code, HSE06 single point with band energies (32 atoms, 18 k-points, bands at 1 k-point): 76 s on 16 vCPUs (Intel Xeon).", "Our DFT code, r²SCAN single point with band energies (32 atoms, 60 k-points, bands at 4 k-points): 10 s on 16 vCPUs (Intel Xeon).", "Our DFT code, r²SCAN DFPT Γ-point phonons, permittivity and Born charges with their ground state (32 atoms, 36 k-points, further k-points of its own for the field's response): 1.8 min on 16 vCPUs (AMD EPYC).", "pydefect, finite-size charge corrections, 86 runs: 2 to 6 s each on 4 vCPUs, summing to 4.1 min.", "Its runs, timed or not, include those on the perfect crystal, and any on an element, but not those behind its hull of competing phases."]}}